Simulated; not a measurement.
{"formula": "Tl2BiScTe4", "space_group": "P2/m", "property": "relaxed structure and formation energy", "method": {"name": "r²SCAN+rVV10", "program": "dft"}, "notes": ["A learned potential took the relaxation's first steps, and DFT finished it. No distortion of lower symmetry was looked for, except any that an order of spins or orbitals brings, so the crystal may be unstable against one.", "The hull is built from a list of measured and predicted phases of these elements, in the same method. Most of those were relaxed by a learned potential and then loosely by DFT, which in a few left the potential's cell as it was.", "In our tests the cohesive energies of 22 transition metals missed by 0.4 eV per atom on average, and a compound carries its elements' errors in proportion.", "Without spin–orbit coupling, which lowers free atoms of Tl, Pb, Bi and Po, the cohesive energy is too high.", "A label such as Tl1 counts that element's sites, in the structure's order.", "Our list of phases has no other structure of this formula, so none was compared.", "Without spin–orbit coupling, the gap in r²SCAN+rVV10 of a compound of Pb, Bi or Po can be far wider than the real one, as it is in PbTe and Bi₂Te₃.", "With spin–orbit coupling a gap in r²SCAN+rVV10 is usually too narrow, so it needn't be nearer the real one than the gap without."], "caution": "Some of these results are doubtful; see the notes after them.", "values": {"formation_energy_eV_per_atom": -0.703, "energy_above_hull_meV_per_atom": 9, "cohesive_energy_eV_per_atom": 3.39, "band_gap_eV": 0.38, "gap_is_direct": false, "least_direct_gap_eV": 0.86, "density_g_per_cm3": 7.36, "volume_Å3_per_atom": 33.08, "magnetic_order": "none", "formation_energy_with_spin_orbit_eV_per_atom": -0.639, "band_gap_with_spin_orbit_eV": 0.0, "states_at_fermi_level_with_spin_orbit_per_eV_per_atom": null, "dimensions_of_bonding": 3, "is_polar": false, "nearest_neighbours_Å": {"Sc–Te": 2.97, "Bi–Te": 3.12, "Tl–Te": 3.34}, "neighbours": {"Tl1": "6 Te (4 at 3.47 and 2 at 3.48 Å) [TlTe₆ octahedron, angles 78 to 102°]", "Tl2": "6 Te (4 at 3.34 and 2 at 3.35 Å) [TlTe₆ octahedron, angles 78 to 102°]", "Bi": "6 Te at 3.12 Å [BiTe₆ octahedron, angles 85 to 95°]", "Sc": "6 Te (2 at 2.97 and 4 at 2.98 Å) [ScTe₆ octahedron, angles 86 to 94°]", "Te1": "1 Sc at 2.97 Å, 2 Bi at 3.12 Å and 3 Tl (2 at 3.34 and 1 at 3.48 Å)", "Te2": "2 Sc at 2.98 Å, 1 Bi at 3.12 Å and 3 Tl (1 at 3.35 and 2 at 3.47 Å)"}, "lowest_mixture_of_other_formulas": [{"formula": "TlBiTe2", "space_group": "R-3m", "share_of_atoms": 0.5, "formation_energy_eV_per_atom": -0.345, "structure_is_from": "the Materials Project"}, {"formula": "TlScTe2", "space_group": "R-3m", "share_of_atoms": 0.5, "formation_energy_eV_per_atom": -1.079, "structure_is_from": "the Materials Project"}], "energy_above_that_mixture_meV_per_atom": 9}, "structure": {"cell": {"a": 7.632, "b": 4.368, "c": 8.323, "beta": 107.47}, "sites": [["Tl", "1a", 0, 0, 0], ["Tl", "1e", 0.5, 0.5, 0], ["Bi", "1f", 0, 0.5, 0.5], ["Sc", "1g", 0.5, 0, 0.5], ["Te", "2m", 0.2549, 0, 0.7171], ["Te", "2n", 0.2774, 0.5, 0.2913]], "relaxed_in": "r²SCAN+rVV10", "before_relaxation": {"source": "a calculated one from the Alexandria database", "space_group": "P2/m", "cell": {"a": 7.707, "b": 4.416, "c": 8.44, "beta": 107.38}, "sites": [["Tl", "1a", 0, 0, 0], ["Tl", "1e", 0.5, 0.5, 0], ["Bi", "1f", 0, 0.5, 0.5], ["Sc", "1g", 0.5, 0, 0.5], ["Te", "2m", 0.2551, 0, 0.7143], ["Te", "2n", 0.2794, 0.5, 0.2942]]}}, "notes_on_the_results": {"notes": ["The values with spin–orbit coupling rest on a further run, with no atom moved. All the others leave it out. In our tests on four compounds of Pb, formation energies lay 0.12 eV per atom below measured enthalpies on average without the coupling, and 0.03 below with it. Its states at the Fermi level have no value with spin–orbit coupling, since the mesh of k-points doesn't resolve so few.", "With a gap as narrow as this crystal's, r²SCAN+rVV10 can put the wrong valley lowest, as it does in Ge.", "Through its 6 Te, Tl1 shares edges with 6 Tl, 4 Bi and 2 Sc, and corners with 6 Sc. Through its 6 Te, Tl2 shares edges with 6 Tl, 2 Bi and 4 Sc, and corners with 6 Bi. Through its 6 Te, Bi shares edges with 6 Tl, 2 Bi and 4 Sc, and corners with 6 Tl. Through its 6 Te, Sc shares edges with 6 Tl, 4 Bi and 2 Sc, and corners with 6 Tl.", "The formation energy is relative to hcp Tl, rhombohedral Bi, hcp Sc (ferromagnetic in r²SCAN+rVV10, unlike the real metal; the moments lower that metal by about 40 meV per Sc atom) and trigonal Te.", "No moments survive from a start with parallel spins.", "The band gap is indirect, from the zone-boundary point k = (0, 0, 0.5) to the zone-boundary point k = (0.5, 0.5, −0.5). The least direct gap lies at the zone-boundary point k = (0, 0, 0.5). Here k is in the reciprocal axes of the conventional cell.", "With spin–orbit coupling it has no gap, as the valence and conduction bands overlap by at least 0.41 eV."], "on_the_method": {"known_error": "On compounds with a large volume per atom in our tests, it missed measured formation enthalpies by 0.06 eV per atom and volumes by 1.7% on average. Its competing phases and elements may have used any of our builds. Put on one zero, their energies agreed within 0.13 meV per atom in nine of ten, but about one magnetic run in fifty ended in another state."}}, "run_times": {"relaxation_and_ground_state": ["The learned potential PET-MAD, first guess at the structure, which DFT may not use (8 atoms): 21 s on 4 vCPUs (AMD EPYC).", "r²SCAN+rVV10 single point, 2 runs (8 atoms): 8 s (36 k-points, spin-polarised) and 11 s (50 k-points) on 4 vCPUs.", "r²SCAN+rVV10 single point (8 atoms, 192 k-points): 10 s on 16 vCPUs (Intel Xeon).", "r²SCAN+rVV10 relaxation, 2 runs (8 atoms): 12 s (72 k-points, 6 steps) and 16 s (144 k-points, 5 steps) on 16 vCPUs (Intel Xeon).", "r²SCAN+rVV10 single point with band energies, 2 runs (8 atoms, 96 k-points): 8 s (bands at 158 k-points) and 9 s (bands at 41 k-points) on 16 vCPUs (Intel Xeon).", "r²SCAN+rVV10+SOC single point with band energies (8 atoms, 50 k-points, bands at 12 k-points): 19 s on 16 vCPUs (Intel Xeon).", "r²SCAN+rVV10+SOC single point with density of states (8 atoms, 72 k-points, 576-point k-mesh for the density of states): 28 s on 16 vCPUs (Intel Xeon).", "Together these used 30 vCPU-minutes."]}}